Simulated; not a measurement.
{"reaction": "La(hfac)3 + H2O → La(OH)(hfac)2 + Hhfac", "what": "Exchange of hfac in tris(hexafluoroacetylacetonato)lanthanum with H2O, in the gas", "ligands": {"hfac": "hexafluoroacetylacetonato", "OH": "hydroxo"}, "about": "Each species is calculated as one uncharged molecule in vacuum, in its lowest form found, whatever its form in a real solid, liquid or vapour. Molecules are chosen to fill series, and some have never been made.", "series": ["Exchange of hfac in M(hfac)3 with H2O, in the gas", "Exchange of X in LaX3 with H2O, in the gas"], "method": {"program": "The DFT code, in Gaussian basis sets, with all electrons and scalar relativity (X2C).", "structures": "Shapes, conformers and spins were searched with the learned potential OrbMol-v2. The lowest few of each spin were then relaxed in PBE0-D3(BJ), which also gave the harmonic vibrations. That used x2c-TZVPPall on C and H, and the energies' basis on other atoms.", "energies": "Single points on those structures, each with a search for lower electronic states, in x2c-TZVPPall (quadruple zeta from K on) with added diffuse functions, and with no counterpoise correction. Open shells are unrestricted, and so is a singlet where that lowers it. Each species has the spin that is lowest in ωB97M-V, which is the main method. ωB97M(2) is a double hybrid.", "thermal_terms": "An ideal gas at 1 bar, of rigid rotors with PBE0-D3(BJ)'s unscaled harmonic vibrations. The entropy of modes under about 100 cm⁻¹ is damped by Grimme's formula. Only one conformer counts, so entropies and free energies of floppy molecules are rough. All the methods share these terms, and the spin–orbit shift.", "charges_and_bond_orders": "Intrinsic charges and spin populations come from the DFT code's own form of intrinsic atomic orbitals, and bond orders are Wiberg–Mayer indices in similar orbitals.", "spin_orbit_coupling": "Its shift is that of self-consistent two-component PBE0, in a triple-zeta basis with spin–orbit core potentials on heavy atoms. A light degenerate radical has its first-order lowering instead, and a free F, Cl or Br atom has its hydride's shift plus that lowering (an atom's from the DFT code's built-in PBE atom)."}, "check_against_measurements": "This reaction counts as unchecked, as the check had too few cases like it. On 30 measured exchange enthalpies (nearly all the mean, per ligand, of replacing all of a centre's halides, methyls or hydrides with HF or water), ωB97M-V is off by a mean of 5 kJ/mol (11%), and passes the marks that were set beforehand.", "check_of_the_search": "Of 139 random reactions that were searched again, with 2.5 times the effort and other random starts, 0 of 263 species and 2 of 32 saddles came out over 4 kJ/mol lower. The largest fall in a barrier was 41 kJ/mol (13%). The reaction enthalpies moved by a mean of 0.1 kJ/mol (0.04%). That leaves out 1 whose repeat hadn't ended.", "products_less_reactants": {"enthalpy_at_298_K_kJ_per_mol": {"ωB97M-V": 95.7, "PBE0-D3(BJ)": 89.8, "r²SCAN-D4": 90.7, "ωB97M(2)": 98.3}, "agreement": "The 4 values agree on its sign. They span 8 kJ/mol, or 9% of ωB97M-V's.", "its_parts_kJ_per_mol": {"ωB97M-V electronic energy": 96.7, "spin–orbit shift": -0.2, "PBE0-D3(BJ) zero-point energy": 4.8, "heating to 298 K": -5.6}, "PBE0-D3(BJ)_entropy_at_298_K_J_per_mol_K": 54, "ωB97M-V_Gibbs_energy_at_1_bar_kJ_per_mol": {"298 K": 80, "500 K": 66, "700 K": 52}, "D3(BJ)_dispersion's_part_of_PBE0's_value_kJ_per_mol": 9.9}, "barrier": {"path": "One step, in the reactant's spin, in which one molecule of the co-reactant binds to the centre, and passes a hydrogen to the leaving ligand's donor atom. No other mechanism was searched, and one may be faster. Any complex of the two reactants isn't calculated here. Where a Lewis acid meets a base such as NH3 or H2O, the barrier from their complex can be higher by 100 kJ/mol or more.", "no_result": "In 32 tries the learned potential OrbMol-v2 found no saddle point that joins these reactants and products. That doesn't show that there is none."}, "species": [{"species": "La(hfac)3", "name": "tris(hexafluoroacetylacetonato)lanthanum", "formula": "C15H3F18LaO6", "spin": "singlet", "starts_relaxed": {"by the learned potential": 32, "by DFT, until clearly higher": 3}, "in_PBE0-D3(BJ)": {"bonds_to_the_centre": [{"ligand": "hfac", "count": 3, "binds": "by 2 of its 2 possible donor atoms", "distances_Å": {"La–O": [2.407, 2.407]}, "sum_of_those_bonds'_orders": 0.88, "ligand's_intrinsic_charge_e": -0.49}], "angles_degrees": {"O–La–O": [70, 95, 106, 155]}, "centre's_charge_e": {"intrinsic": 1.45, "Bader": 2.35}, "dipole_moment_D": 0.01, "highest_filled_level_eV": -8.27, "orbital_gap_eV": 5.01, "zero_point_energy_kJ_per_mol": 524.7, "entropy_at_298_K_J_per_mol_K": 995, "strongest_harmonic_infrared_bands_[cm⁻¹,km/mol]": [[1203, 1349], [1242, 1672], [1279, 1428], [1526, 724], [1698, 1955]], "atoms_Å": "La 0.000 0.000 0.000; F -2.160 -4.235 -1.698; C -0.982 -4.040 -2.291; F -1.072 -4.489 -3.542; F -0.069 -4.770 -1.654; C -0.605 -2.550 -2.221; O -0.511 -2.102 -1.056; C -0.411 -1.850 -3.408; C -0.072 -0.500 -3.398; C 0.136 0.224 -4.740; F -0.714 1.244 -4.839; F -0.052 -0.575 -5.789; F 1.377 0.705 -4.804; O 0.096 0.229 -2.394; H -0.526 -2.361 -4.349; F -3.371 -0.661 4.695; C -2.242 -0.986 4.066; F -1.220 -0.653 4.853; F -2.228 -2.306 3.898; C -2.100 -0.284 2.704; O -1.049 -0.574 2.089; C -3.106 0.582 2.286; C -3.020 1.245 1.064; C -4.163 2.187 0.648; F -4.701 1.764 -0.495; F -3.689 3.417 0.457; F -5.131 2.254 1.561; O -2.094 1.164 0.225; H -3.963 0.743 2.917; F 4.092 3.918 1.323; C 2.840 3.689 0.928; F 2.018 4.259 1.809; F 2.663 4.280 -0.251; C 2.520 2.188 0.815; O 1.351 1.943 0.440; C 3.513 1.264 1.126; C 3.272 -0.104 1.041; C 4.407 -1.082 1.393; F 5.527 -0.459 1.757; F 4.684 -1.847 0.337; F 4.030 -1.873 2.395; O 2.206 -0.663 0.698; H 4.483 1.613 1.437"}}, {"species": "H2O", "name": "water", "formula": "H2O", "smiles": "O", "spin": "singlet"}, {"species": "La(OH)(hfac)2", "name": "bis(hexafluoroacetylacetonato)(hydroxo)lanthanum", "formula": "C10H3F12LaO5", "spin": "singlet", "starts_relaxed": {"by the learned potential": 32, "by DFT, until clearly higher": 2}, "in_PBE0-D3(BJ)": {"bonds_to_the_centre": [{"ligand": "OH", "count": 1, "distances_Å": {"La–O": 2.098}, "bond_order": 1.13, "relaxed_force_constant_N_per_m": 283, "ligand's_intrinsic_charge_e": -0.37}, {"ligand": "hfac", "count": 2, "binds": "by 2 of its 2 possible donor atoms", "distances_Å": {"La–O": [2.429, 2.429]}, "sum_of_those_bonds'_orders": 0.83, "ligand's_intrinsic_charge_e": -0.52}], "angles_degrees": {"O–La–O": [70, 93, 113, 135]}, "centre's_charge_e": {"intrinsic": 1.42, "Bader": 2.31}, "dipole_moment_D": 1.3, "highest_filled_level_eV": -8.12, "orbital_gap_eV": 4.98, "zero_point_energy_kJ_per_mol": 381.2, "entropy_at_298_K_J_per_mol_K": 791, "strongest_harmonic_infrared_bands_[cm⁻¹,km/mol]": [[1201, 988], [1240, 1072], [1279, 923], [1534, 640], [1702, 1003]], "atoms_Å": "La 0.000 0.000 0.000; O -1.118 -0.654 -1.650; H -1.636 -0.954 -2.394; F -3.733 2.014 2.784; C -2.546 2.461 3.191; F -2.697 3.722 3.596; F -2.165 1.734 4.241; C -1.516 2.318 2.056; O -1.357 1.143 1.659; C -0.878 3.464 1.586; C 0.057 3.404 0.555; C 0.718 4.711 0.082; F 0.284 5.780 0.748; F 2.038 4.633 0.242; F 0.466 4.902 -1.213; O 0.444 2.387 -0.060; H -1.117 4.418 2.026; F 2.455 -4.196 3.229; C 1.349 -3.520 2.917; F 0.891 -2.945 4.028; F 0.438 -4.395 2.494; C 1.588 -2.450 1.836; O 0.563 -1.806 1.525; C 2.873 -2.300 1.320; C 3.154 -1.356 0.335; C 4.595 -1.249 -0.195; F 4.612 -1.472 -1.509; F 5.423 -2.119 0.382; F 5.067 -0.022 0.025; O 2.357 -0.552 -0.197; H 3.665 -2.931 1.685"}}, {"species": "Hhfac", "name": "hexafluoroacetylacetone (enol)", "formula": "C5H2F6O2", "smiles": "O=C(/C=C(\\O)C(F)(F)F)C(F)(F)F", "spin": "singlet"}], "run_times": ["search over shapes, conformers and spins, with the learned potential OrbMol-v2, 4 runs (3 to 43 atoms): 13 to 675 s each on 4 vCPUs (AMD EPYC, Intel Xeon).", "PBE0-D3(BJ) relaxations and vibrations, in the DFT code (43 atoms): 3,247 s on 32 vCPUs (Intel Xeon).", "single points in four functionals, with PBE0's charges and bond orders, in the DFT code (43 atoms): 578 s on 32 vCPUs (Intel Xeon).", "PBE0-D3(BJ) relaxations and vibrations, in the DFT code (3 atoms): 7 s on 4 vCPUs (AMD EPYC).", "single points in four functionals, with PBE0's charges and bond orders, in the DFT code (3 atoms): 13 s on 4 vCPUs (AMD EPYC).", "PBE0-D3(BJ) relaxations and vibrations, in the DFT code (31 atoms): 950 s on 16 vCPUs (AMD EPYC).", "single points in four functionals, with PBE0's charges and bond orders, in the DFT code (31 atoms): 456 s on 16 vCPUs (AMD EPYC).", "PBE0-D3(BJ) relaxations and vibrations, in the DFT code (15 atoms): 81 s on 8 vCPUs (AMD EPYC).", "single points in four functionals, with PBE0's charges and bond orders, in the DFT code (15 atoms): 58 s on 8 vCPUs (AMD EPYC).", "PBE0 single points without and with spin–orbit coupling, in the DFT code (43 atoms): 57 s on 32 vCPUs (AMD EPYC).", "PBE0 single points without and with spin–orbit coupling, in the DFT code (3 atoms): 3 s on 4 vCPUs (AMD EPYC).", "PBE0 single points without and with spin–orbit coupling, in the DFT code (31 atoms): 56 s on 16 vCPUs (Intel Xeon).", "PBE0 single points without and with spin–orbit coupling, in the DFT code (15 atoms): 8 s on 8 vCPUs (AMD EPYC).", "search for the saddle point, with the learned potential OrbMol-v2 (46 atoms): 1,118 s on 4 vCPUs (Intel Xeon)."]}